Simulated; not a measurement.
{"formula": "EuTe", "space_group": "Fm-3m", "property": "sound speeds, the Debye temperature, and rough estimates of the thermal conductivity", "method": {"name": "Christoffel's equation for sound, starting from the crystal as relaxed in LAK", "program": "VASP 6.6.1", "run_in": "LAK", "by_quantity": ["Debye temperature, longitudinal speed of sound, transverse speed of sound: LAK, from the elastic constants"], "in_general": "The elastic constants, from strained cells in the ground state's own method, give the speeds and the Debye temperature. Cahill's model gives the conductivity of a glass, and Slack's formula a rough one for the crystal, with no scattering calculated and the anharmonicity guessed from Poisson's ratio. In our test on 51 measured crystals, with r²SCAN's elastic constants, Slack's was typically off by a factor of 2.6, either way. The ground state's own program gives the stresses. Our own scripts fit the elastic constants to them, and apply the published formulas.", "caveats": ["The ground state's runs didn't search the filling of the open d or f shell, so a state of lower energy, perhaps with a gap, may have been missed."]}, "caution": "Some of these results are doubtful; see the notes after them.", "structure": {"cell": {"a": 6.674}, "sites": [["Eu", "4a", 0, 0, 0], ["Te", "4b", 0.5, 0.5, 0.5]], "relaxed_in": "LAK", "starting_structure": "a measured one from the Crystallography Open Database"}, "values": {"longitudinal_sound_speed_of_a_polycrystal_in_km/s": 3.27, "shear_sound_speed_of_a_polycrystal_in_km/s": 1.96, "Debye_mean_of_the_sound_speeds_in_km/s": 2.13, "highest_sound_speed_in_any_direction_in_km/s": 3.73, "lowest_sound_speed_in_any_direction_in_km/s": 1.65, "acoustic_impedance_of_a_polycrystal_in_MRayl": 20.4, "Debye_temperature_from_the_elastic_constants_in_K": 190, "least_lattice_thermal_conductivity_at_300_K_by_Cahill's_model_in_W/(m_K)": 0.35, "lattice_thermal_conductivity_at_300_K_by_Slack's_formula_in_W/(m_K)": null}, "notes_on_the_results": {"notes": ["Sound, from the elastic constants by VASP's LAK: in a polycrystal 3.27 km/s lengthwise and 1.96 in shear, from a bulk modulus of 34.6 GPa, a shear modulus of 24.0 GPa and a density of 6.25 g/cm³. Its acoustic impedance is 20.4 MRayl.", "The three waves' speeds in km/s are 3.73, 1.65 and 1.65 along a. Over all directions they range from 1.65 to 3.73.", "Debye temperature: 190 K, from a mean speed of 2.13 km/s, which is over the single crystal's directions and weights the slowest waves most.", "Cahill's model gives 0.35 W/(m K) at 300 K for the conductivity that its lattice would have as a glass, which is roughly the least that it could have.", "In LAK it is a metal, whose electrons carry and scatter heat, so Slack's estimate is left out.", "The constants are rough, as the moments change abruptly under strain."], "on_the_method": {"caveats": ["The constants are rough, as the moments change abruptly under strain."]}}, "run_times": {"this_calculation": ["The learned potential PET-OMat, finite-difference Hessian to precondition DFT's relaxation, 3 runs (2 atoms): 1 s each on 4 vCPUs (Intel Xeon), summing to 3 s.", "VASP, LAK relaxation in a fixed cell for the elastic constants, 2 runs (2 atoms, 17×17×17 k-mesh, spin-polarised, 1 step): 21 to 24 min each on 32 vCPUs.", "VASP, LAK relaxation in a fixed cell for the elastic constants (2 atoms, 17×17×17 k-mesh, spin-polarised, 1 step): 4.5 min on 16 vCPUs (Intel Xeon).", "Together these used 26 vCPU-hours."]}}